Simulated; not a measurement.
{"formula": "Tl2CeYS4", "space_group": "P2/m", "property": "magnetic ground state among collinear orders", "method": {"name": "r²SCAN+rVV10", "program": "dft", "known_error": "On compounds of Ce, Yb and the actinides in our tests, it told rightly whether a magnet has a net moment or is an antiferromagnet in 29 of 41, and gave moments to 30 of 43 that have no magnetic order. Its competing phases and elements may have used any of our builds. Put on one zero, their energies agreed within 0.13 meV per atom in nine of ten, but about one magnetic run in fifty ended in another state."}, "notes": ["The moments are spins alone, and a site's is that within a sphere whose radius is about 0.4 of its atom's shortest bond.", "The values with spin–orbit coupling rest on a further run, with no atom moved and the spins started along c. All the others leave it out. A small change in Ce's spin doesn't show that the coupling matters little.", "r²SCAN leaves the 4f electron of trivalent Ce at the Fermi level, which can make an insulator a metal. A partly filled 4f shell has several states in r²SCAN, and a calculation can end in one that is up to 0.1 eV per atom above the lowest.", "With spin–orbit coupling a gap in r²SCAN+rVV10 is usually too narrow, so it needn't be nearer the real one than the gap without.", "The moment on Ce is the spin alone, without the orbital moment, which opposes the spin and is usually larger."], "caution": "Some of these results are doubtful; see the notes after them.", "structure": {"cell": {"a": 7.099, "b": 4.091, "c": 7.785, "beta": 107.59}, "sites": [["Tl", "1a", 0, 0, 0], ["Tl", "1e", 0.5, 0.5, 0], ["Ce", "1f", 0, 0.5, 0.5], ["Y", "1g", 0.5, 0, 0.5], ["S", "2m", 0.2443, 0, 0.7049], ["S", "2n", 0.2748, 0.5, 0.2986]], "relaxed_in": "r²SCAN+rVV10", "starting_structure": "a calculated one from the Alexandria database"}, "values": {"magnetic_order": "ferromagnetic", "kind_of_order_is_decided_in_this_method": false, "net_moment_μB_per_formula_unit": 1.0, "magnetisation_T": 0.054, "site_moments_μB": {"Ce": 0.99}, "with_spin_orbit": {"sizes_of_spin_moments_μB": {"Ce": 0.97}, "net_spin_moment_μB_per_formula_unit": 0.99}, "without_it_on_the_same_k_points": {"sizes_of_spin_moments_μB": {"Ce": 0.99}, "net_spin_moment_μB_per_formula_unit": 1.0}, "list_of_orders": [{"order": "spins opposed in none of the Ce–Ce pairs at 4.09 Å, none at 7.10 Å and all at 7.79 Å", "energy_meV_per_magnetic_atom": -191}, {"order": "spins opposed in none of the Ce–Ce pairs at 4.09 Å, all at 7.10 Å and all at 7.79 Å", "energy_meV_per_magnetic_atom": -191}, {"order": "spins opposed in all of the Ce–Ce pairs at 4.09 Å, all at 7.10 Å and all at 7.79 Å", "energy_meV_per_magnetic_atom": -190}, {"order": "parallel spins", "energy_meV_per_magnetic_atom": 0}]}, "ground_state": {"method": "r²SCAN+rVV10", "program": "dft", "energy_above_hull_meV_per_atom": 6}, "notes_on_the_results": {"notes": ["By their coarse meshes of k-points, the list's energies can be several meV off.", "The magnetic order is undecided, since the states that were compared may fill their orbitals differently. The values are for the one that ends lowest.", "This is the lowest state found from nine collinear starts. The list's distances and energies, per Ce, are from rougher runs with fewer k-points, on the structure relaxed from parallel spins. With the two compared states relaxed and with the full k-points, the best other state lies 189 meV per Ce higher. The list leaves out further states, from +0.1 up.", "The rougher runs and the final ones disagree by far more than their k-points explain, so they probably reached different fillings of the orbitals. So the differences from parallel spins in the list aren't couplings of the spins, and the order is in doubt.", "Beside the open 4f shell of trivalent Ce, the gap in r²SCAN+rVV10 usually opens at the 4f levels, and one of this size was typically a third of HSE06's in our tests."]}}